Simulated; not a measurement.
{"formula": "Al2SiO", "space_group": "I-42d", "property": "surface energy and work function", "of": {"face": "(1 0 1)", "termination": "half a plane of Al, with O at 0.55 Å beneath it as cut"}, "method": {"name": "r²SCAN on a slab", "program": "dft", "known_error": "In our r²SCAN tests, work functions were 0.2 eV too low on average and up to 0.7 (37 faces of 16 crystals), and five elements' mean surface energies within 21% of measurement; compounds' are untested."}, "notes": ["The surface stress is rough: in our test on one face of a metal, it went from 0.8 to 1.9 N/m with the mesh and the thickness.", "The cut leaves half of one plane on each side, and a face that ends in a whole plane can have very different values.", "The cut breaks 10.7 Al–O (1.96 Å) and 3.6 Al–Si (2.42 Å) bonds per nm², for the two new faces together.", "The slab is bare and stoichiometric. A learned potential (PET-OMat) chose its cut and starting positions, from which r²SCAN relaxed it, with its middle held. A reconstruction may have been missed, and no other thickness was tried."], "caution": "Some of these results are doubtful; see the notes after them.", "values": {"surface_energy_J_per_m2": 0.82, "work_function_eV": 4.1, "tensile_surface_stress_averaged_over_directions_N_per_m": 1.9, "outer_atoms_move_out_from_slab_middle_A": {"Al": -0.42}}, "structure": {"cell": {"a": 4.881, "c": 10.397}, "sites": [["Al", "8d", 0.3343, 0.25, 0.125], ["Si", "4a", 0, 0, 0], ["O", "4b", 0, 0, 0.5]], "relaxed_in": "r²SCAN", "starting_structure": "a guess, made by putting other elements into a known structure and scaling its cell", "slab": {"atoms": 48, "thickness_A": 13.3, "surface_cell": {"a": 4.88, "b": 11.49, "gamma": 90.0}}}, "ground_state": {"method": "r²SCAN", "program": "dft", "energy_above_hull_meV_per_atom": 430, "magnetic_order": "none"}, "notes_on_the_results": {"notes": ["Relaxing forms new Si–O bonds of 1.79 Å.", "It moves O atoms by up to 1.6 Å, so the values are of a face that has rearranged, and may no longer end as it was cut.", "Another cut of this face, which the learned potential puts about as low or lower, wasn't calculated to the end or failed a check.", "The remaining notes are on the crystal's structure and ground state.", "The crystal's relaxation moved far from the starting structure.", "The ground state's bands, in r²SCAN, touch or overlap only slightly, and that functional can close a real gap."]}, "run_times": {"this_property": ["The learned potential PET-OMat, first guess at the structure, which DFT may not use (8 atoms): 7 s on 4 vCPUs (AMD EPYC).", "The learned potential PET-OMat, screening and relaxations of candidate slabs, 3 runs (at most 112 atoms): from 1.8 min (1 face) to 11 min (13 faces) on 16 vCPUs, summing to 15 min.", "r²SCAN relaxation in a fixed cell, 5 runs (cell with vacuum): from 30 s (24 atoms, 64 k-points, 7 steps) to 98 s (48 atoms, 32 k-points, 10 steps) on 16 vCPUs, summing to 4.2 min.", "r²SCAN single point, 6 runs: from 13 s (24 atoms, 81 k-points, cell with vacuum) to 57 s (16 atoms, 900 k-points) on 16 vCPUs, summing to 3.5 min.", "r²SCAN single point, 3 runs (8 atoms): from 52 s (1,539 k-points) to 88 s (1,620 k-points) on 4 vCPUs (Intel Xeon), summing to 3.4 min.", "r²SCAN single point with band energies (24 atoms, 81 k-points, bands at 20 k-points, cell with vacuum): 16 s on 16 vCPUs (AMD EPYC).", "Together these used 6.2 vCPU-hours.", "These runs were for 5 cuts of its faces together."]}}